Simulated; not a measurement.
{"formula": "CdTe", "space_group": "F-43m", "property": "large polarons", "method": {"name": "r²SCAN+rVV10, by Fröhlich's model and Feynman's solution of it, from the band masses, the Born charges and the vibrations at Γ, with the response to a field in r²SCAN", "program": "dft", "known_error": "In our tests on six simple semiconductors and halides, the electrons' coupling lay within 20% of the value that follows from measurements in five (listed by Devreese, arXiv:cond-mat/0004497) and was half of it in CuCl (whose measured phonon we took from memory), and holes, edges of d or f bands and compounds of Pb, Bi or Po weren't tested."}, "notes": ["Spin–orbit coupling is left out. Where the edge is made of the p, d or f levels of Te, it can change a mass severalfold, and the other values change with the mass.", "Masses are in electron masses, at the polar phonons' energy from each band edge, and α is the Fröhlich coupling. The model leaves out short-range forces, which can trap a carrier whatever its α.", "The remaining notes are on the crystal's structure and ground state.", "Without spin–orbit coupling, a narrow gap in r²SCAN+rVV10 of a compound of Sb, Te, Hg or Tl can be too wide as well as too narrow.", "With spin–orbit coupling a gap in r²SCAN+rVV10 is usually too narrow, so it needn't be nearer the real one than the gap without."], "caution": "Some of these results are doubtful; see the notes after them.", "values": {"electron_frohlich_coupling": 0.293, "electron_polaron_binding_meV": 6.1, "electron_polaron_mass_m_e": 0.095, "hole_frohlich_coupling": 0.716, "hole_polaron_binding_meV": 15, "hole_polaron_mass_m_e": 0.69, "mean_longitudinal_polar_phonon_meV": 21}, "structure": {"cell": {"a": 6.52}, "sites": [["Cd", "4a", 0, 0, 0], ["Te", "4c", 0.25, 0.25, 0.25]], "relaxed_in": "r²SCAN+rVV10", "starting_structure": "a measured one from the Crystallography Open Database"}, "ground_state": {"method": "r²SCAN+rVV10", "program": "dft", "energy_above_hull_meV_per_atom": 0, "magnetic_order": "none"}, "notes_on_the_results": {"notes": ["ε∞ is 7.49 and ε₀ is 10.5, and 1/ε∞ − 1/ε₀, as a mean over directions, is 0.0380. The longitudinal polar modes that screen most lie at about 21 meV.", "Electrons, at Γ: the conductivity mass is 0.090, and α uses ⟨√m⟩² = 0.090. Summed over the polar modes, α is 0.29, and with a mean phonon of 21 meV the length √(ħ/2mω) is 45.3 Å. The polaron is bound by 6.1 meV, and its mass is 0.095.", "Holes, at Γ: the conductivity mass is 0.60, and α uses ⟨√m⟩² = 0.54, over 3 bands. Summed over the polar modes, α is 0.72, and with a mean phonon of 21 meV the length √(ħ/2mω) is 18.6 Å. The polaron is bound by 14.9 meV, and its mass is 0.69. By direction and band, the masses run from about 0.079 to 2.2 or more, so one mass stands for them only roughly.", "With so narrow a calculated gap, ε∞ and a light band's mass can be far off, and the polarons' values with them."]}, "run_times": {"this_property": ["r²SCAN+rVV10 finite-difference Γ-point phonons with their ground state (2 atoms, 7×7×7 k-mesh): 24 s on 4 vCPUs (Intel Xeon).", "r²SCAN DFPT permittivity and Born charges with their ground state (2 atoms, 7×7×7 k-mesh, 10×10×10 k-mesh for the field's response in a reduced basis): 59 s on 4 vCPUs (Intel Xeon).", "r²SCAN+rVV10 single point with band energies (2 atoms, 5×5×5 k-mesh, bands at 49 k-points): 7 s on 4 vCPUs (AMD EPYC).", "Together these used 6.0 vCPU-minutes."]}}